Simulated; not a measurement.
{"formula": "HoAgTe2", "space_group": "P-42_1m", "property": "orbital make-up of the electronic states", "method": {"name": "r²SCAN+rVV10, with Löwdin's projections of the states", "program": "our DFT code", "known_error": "In our tests on 61 crystals, our DFT code and VASP agreed within 0.05 eV on a centre and 1 point on a share nine times in ten, but another choice of orbitals often changes a share by 10 to 60% of itself, and typically moves a centre by 0.1 eV, or by 0.3 for an early metal's d and 0.7 for a metal's p."}, "notes": ["Our DFT code projects the states on free atoms' orbitals, made orthogonal by Löwdin's method, and our own script averages over energy, so counts and shares are approximate.", "A shell's centre is the mean energy of the middle 80% of its filled states, over all its element's atoms, and its marks are the means around their 10% and 90% points. Its count includes its share of the bonds, so a formally empty shell has one too.", "Energies are from the valence-band top, and states are counted down to −12 eV, or −17 for Ho 5d, Te 5s and Te 5p. A shell may have gaps between its marks, so its centre is a mean and needn't be a level. Weight in a distant band can pull a mark far out, and the centre too.", "The shares of the highest filled and the lowest empty state are means over any states that are degenerate with them. Those within 0.3 eV can differ, since a flatter band nearby can outweigh that state.", "The rest of the states lies in shells that aren't named, such as most elements' outer s, or in no orbital, as between the atoms. Most metals' empty p shells aren't projected on, so their neighbours' counts and shares take in part of that weight.", "The d shell of Ho is wide enough to take in part of the neighbours' states, so its weight in the filled states can be too high.", "These states are calculated without spin–orbit coupling, which would split Te 5p.", "The remaining notes are on the crystal's structure and ground state.", "Ho is calculated as trivalent, with its 4f electrons held in the core, so their moment and levels are left out. Its PAW file is pslibrary's, regenerated with an added f projector that was set by agreement with VASP.", "r²SCAN+rVV10 puts Cu's and Ag's filled d levels too high, so such a compound's gap is typically 0.6 to 1.1 eV too narrow, and can close.", "The ground state's values with spin–orbit coupling are our DFT code's without it, plus the changes that VASP finds in r²SCAN, since our DFT code can't add it with our PAW files that hold 4f electrons in the core."], "caution": "The crystal's structure or ground state is in some doubt; see the notes after the results.", "values": {"filled_shells": {"Ag 4d": {"electrons_per_atom": 9.9, "centre_eV": -4.15, "lower_mark_eV": -4.8, "upper_mark_eV": -2.7}, "Ho 5d": {"electrons_per_atom": 2.0, "centre_eV": null, "lower_mark_eV": null, "upper_mark_eV": -1.2}, "Te 5s": {"electrons_per_atom": 1.7, "centre_eV": -11.13, "lower_mark_eV": -11.6, "upper_mark_eV": -9.4}, "Te 5p": {"electrons_per_atom": 4.6, "centre_eV": -2.65, "lower_mark_eV": -4.7, "upper_mark_eV": -0.8}}, "shares_within_0.3_eV_of_the_valence_band_top_percent": {"Te 5p": 82, "Ag 4d": 11, "Ho 5d": 3, "the rest": 4}, "shares_within_0.3_eV_of_the_conduction_band_bottom_percent": {"Ho 5d": 72, "Te 5p": 4, "Ag 4d": 1, "Te 5s": 1, "the rest": 22}, "shares_of_the_highest_filled_state_percent": {"Te 5p": 84, "Ag 4d": 11, "Ho 5d": 1, "the rest": 3}, "shares_of_the_lowest_empty_state_percent": {"Ho 5d": 63, "Te 5s": 3, "Te 5p": 2, "Ag 4d": 1, "the rest": 30}}, "structure": {"cell": {"a": 7.072, "c": 4.604}, "sites": [["Ag", "2a", 0, 0, 0], ["Ho", "2c", 0, 0.5, 0.1961], ["Te", "4e", 0.2028, 0.7028, 0.7096]], "relaxed_in": "r²SCAN+rVV10", "starting_structure": "a calculated one from the Materials Project"}, "ground_state": {"method": "r²SCAN+rVV10", "program": "our DFT code", "energy_above_hull_meV_per_atom": 0, "magnetic_order_without_4f_moments": "none"}, "notes_on_the_results": {"notes": ["Part of Ho 5d lies far down, among the s bands, which pull its lower mark down to −9.6 eV, and can pull its centre too, which comes out at −3.27 eV, so neither is given as a value.", "The remaining notes are on the crystal's structure and ground state.", "Learned potentials relaxed some other structures of this formula and put them higher, and DFT didn't calculate them, so one may still be lower."]}, "run_times": {"this_property": ["Our DFT code, r²SCAN+rVV10 single point with density of states (8 atoms, 96 k-points, 768-point k-mesh for the density of states): 14 s on 16 vCPUs (AMD EPYC)."]}}